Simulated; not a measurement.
{"subject": "ZnO with Hf on 1.39% of the Zn sites (5.9×10²⁰ cm⁻³)", "series": ["Dopants on 1.39% of the Zn sites of ZnO (5.9×10²⁰ cm⁻³)", "Hf on Zn in ZnO"], "host": {"name": "ZnO", "space_group": "P6_3mc", "conventional_vectors_ang": {"a": [3.235, 0.0, 0.0], "b": [-1.618, 2.802, 0.0], "c": [0.0, 0.0, 5.212]}, "about": "Its lattice was relaxed beforehand in our DFT code, with r²SCAN.", "conduction_edge_at": "Γ", "valence_edge_at": "Γ"}, "cell": {"about": "One neutral dopant in a periodic cell with the undoped lattice, so the dopants form an ordered array, all of them substitutional, with no pairs, clusters or compensating defects. It doesn't show whether so much can be dissolved, or how much of it would be active in a real sample. In particular, one neutral dopant can't form a negative DX centre by taking another's electron.", "formula": "Zn71O72Hf", "nearest_dopants_apart_ang": 11.2, "vectors_ang": [[-9.706, -5.604, 0.0], [-9.706, 5.604, 0.0], [0.0, 0.0, -15.635]]}, "structure": {"method": "r²SCAN in VASP 6.6.1 (our patched build), on a k-mesh of 3×3×3, through Γ, with our own optimiser. PBEsol first relaxed 6 starts with no symmetry in a cell of 72 atoms: the dopant on its site, with its neighbours moved out or in, with a bond broken in either of two ways, and shaken. r²SCAN then relaxed the lowest few there, each with the symmetry that it nearly had, and the best once more with no symmetry and a bond stretched. That search was repeated in a cell of 32 atoms, where free electrons cost more, and its best form, if new, was tried too. The lowest, and up to five others that might be lower at this concentration, were then relaxed in this cell. A form with less symmetry is taken only if it's lower by about 0.03 eV. In r²SCAN, a dopant whose valence differs from the replaced atom's began with a moment, and unless one is given lost it, or was lower without it. A hybrid's own relaxation, which wasn't run, might trap a carrier that this leaves free.", "known_error": "The search can miss a lower form for a dopant with two or more spare electrons. ", "site": "Zn site, beside 4 O", "point_group": "3m", "keeps_the_site's_symmetry": true, "dopant's_move_ang": 0.1, "bonds_ang": ["O 1.960", "O 1.960", "O 1.960", "O 1.965"], "the_replaced_atom's_bonds_ang": ["O 1.971", "O 1.971", "O 1.971", "O 1.978"], "atoms_near_the_dopant_ang": ["Hf 0.000 0.000 0.000", "O -1.633 -0.943 -0.536", "O 0.000 1.886 -0.536", "O 1.633 -0.943 -0.536", "O 0.000 0.000 1.965", "O 0.000 0.000 -2.975", "Zn -1.683 -0.972 -2.625", "Zn 0.000 1.944 -2.625", "Zn 1.683 -0.972 -2.625", "Zn -3.338 0.015 0.110", "Zn 1.656 -2.899 0.110", "Zn -1.656 -2.899 0.110", "Zn 1.682 2.884 0.110", "Zn -1.682 2.884 0.110", "Zn 3.338 0.015 0.110", "Zn -1.673 -0.966 2.758", "Zn 0.000 1.931 2.758", "Zn 1.673 -0.966 2.758", "O 0.000 -3.707 -0.542", "O 3.210 1.854 -0.542", "O -3.210 1.854 -0.542", "O -3.225 0.001 2.064", "O 1.611 -2.794 2.064", "O -1.611 -2.794 2.064", "O 1.614 2.792 2.064", "O -1.614 2.792 2.064", "O 3.225 0.001 2.064"]}, "lattice_strain": {"method": "r²SCAN in VASP 6.6.1 (our patched build): the doped cell's stress, less the undoped cell's and corrected for the plane waves' cutoff and the forces left on its atoms, over the host's stiffness. This is the strain that would free the cell, to first order, averaged over the dopant's orientations. It includes the free carriers' own effect. The bands below are at the undoped lattice, and the gap's further change is the undoped host's under this strain, in r²SCAN.", "known_error": "Against measured lattices, for 17 dopants in Si, Ge, diamond, GaAs, GaSb and two oxides, the median error in the strain over the dopants' density was 0.25 Å³, or 9%, with every sign right, which passed our check. In those oxides, Nb's in SrTiO₃ was 1% too large, and Sn's in In₂O₃ 37% too small. It has no layered host.", "mean_linear_strain_percent": 0.266, "by_axis_percent": {"across c": 0.312, "along c": 0.175}, "linear_strain_over_the_dopants'_density_ang3": 4.53, "gap's_further_change_eV": -0.01}, "bands": {"method": "Each method is a self-consistent run in VASP 6.6.1 (our patched build) on the structure above, with a Gaussian smearing of 0.08 eV and no spin–orbit coupling. Our own script unfolds its orbitals by projecting them on the host's Bloch states. A doped cell's band edge is where most of the weight of the host's edge state has gone, so the dopant's own states may lie in the gap beyond it. Where the dopant splits degenerate states, an edge or valley is the mean of those that fold onto one k-point of the cell. Changes are from the same cell with no dopant, and an edge's own shift is against the mean potential at the cores of the host's atoms beyond the dopant's neighbours. A share on an atom is that of the weight within all the atoms' spheres. Carriers count as free where over half of their orbital (or 35%, if that gives a whole number of them) lies on the host's few states nearest the edge, or nearly all on its nearest dozen, and the edge itself holds some. Two filled orbitals that share one such state evenly count as one. The plane waves reach 430 eV, with the PAW files Hf_pv, O_GW and Zn_GW. The undoped host's Fermi surface for that many carriers comes from fine k-meshes of its primitive cell, in the same method, at 0 K, and gives the rigid bands' values. The unfolded band's shift and slope at one pair of k-points then give the values with the dopant, and those with the same carriers in a uniform background in its place. Those points lie away from the array's Bragg planes, on HSE06's surface for the nearest of 0.5, 1, 2 or 3 carriers in the cell. An ordered array also slows an orbital just by mixing in the host's states that it folds nearby, as a random alloy wouldn't. So the slope is divided by that which the same mixture of up to 14 of the nearest would have in the rigid bands. The Fermi level and the edges keep the array's repulsion between those states, except among nearly level ones, whose mean is taken. The optical mass is ne²/ε₀ωp², with ωp unscreened, so a measured plasma edge lies lower by about √ε∞. It has no enhancement by phonons. None of these functionals has the carriers' dynamical screening, which narrows a real doped crystal's gap, and only the hybrid has part of their exchange. The absorption edge is the lowest vertical transition that the carriers don't block, whether or not it's allowed, with no excitons or band tails. The band that holds no carriers is taken to shift as its edge does. The array folds host states near the conduction edge onto each other, and the dopant's self-consistent potential mixes them. The scattering potential is the root-mean-square matrix element between those that first become nearly level, about 0.54 eV from the edge and 0.40 Å⁻¹ apart, times the cell's volume. Where a second band is nearly level at the same wavevector, the mean includes the element with it too, which may be zero by symmetry. In the Born approximation the rate of scattering between them goes as its square. It isn't a mobility, and says nothing of scattering between other states. It's left out where the dopant mixes them strongly with further levels. Levels are from the doped cell's valence edge, and their ranges are over the k-points that were run. The dopant's own are the states with over a quarter of their weight on it, within the energies that were looked at.", "known_error": "The masses missed our check against measured plasma energies: for 10 pairs of host and dopant, HSE06's median error was 32%, and the meta-GGAs' 19 to 34%. In HSE06, Mo in In₂O₃ got no mass, and counts as a miss. P in Ge was within 1%, Sn in In₂O₃ about 10% too light, C in GaAs 45% too heavy, and Nb in SrTiO₃ 65% too light. Two labs' masses for Al in ZnO themselves differ by a factor of 1.8. The rise of the absorption edge, or of the Fermi level over the valence edge, missed our check: for 10 donors in oxides and GaN, HSE06's was always above the measured one, by a median of 0.24 eV, or 82%, and the meta-GGAs' by 0.23 to 0.29 eV. It had the right order in 39 of the 41 pairs of one lab's samples that differ by over 0.05 eV. The gap's narrowing by carriers missed our check: for Si in β-Ga₂O₃ and Zn in GaAs, HSE06 gave only about 12% of that inferred from measurements, and the meta-GGAs about 5%. In our tests on F in ZnO and Al in Si, a cutoff of 620 eV with finer grids moved the meta-GGAs' change of gap, Fermi level and mass by at most 1%. For Al in 54 atoms of Si, a finer k-mesh moved HSE06's by 3%, 1% and under 1%. The array's shape matters. For 147 dopants in two shapes of cell, scaled to one concentration, r²SCAN's change of gap differed by a median of 0.012 eV (28% of it), and for one in ten by over 0.04 eV, or more than its own size. Between two shapes of cell, for 120 donors and acceptors in r²SCAN, the dopant's effect on the Fermi level differed by a median of 0.006 eV (2% of its depth), and for one in ten by over 0.04 eV (9%). Its effect on the mass differed by under 4% of the mass for nine in ten.", "r²SCAN, a meta-GGA": {"k_mesh": "3×3×3, through Γ", "spin": "It was run without spin.", "outcome": "Each dopant gives 2 free electrons to the host's conduction band, or 1.2×10²¹ cm⁻³.", "undoped_gap_eV": 1.232, "gap_change_eV": -0.028, "conduction_edge": {"shift_eV": -0.039, "weight_kept_percent": 99, "on_the_dopant_percent": 0.8}, "valence_edge": {"shift_eV": -0.011, "weight_kept_percent": 92, "on_the_dopant_percent": 0.0, "split_between": [{"shift_eV": -0.298, "weight_percent": 17}, {"shift_eV": 0.055, "weight_percent": 75}]}, "free_electrons": {"with_the_dopant": {"fermi_level_above_the_conduction_edge_eV": 1.21, "fermi_level_above_the_valence_edge_eV": 2.414, "absorption_edge's_rise_eV": 1.316, "optical_mass_in_electron_masses": 0.472, "unscreened_plasma_energy_eV": 1.85}, "undoped_in_a_uniform_background": {"gap_change_eV": -0.025, "fermi_level_above_the_conduction_edge_eV": 1.222, "absorption_edge's_rise_eV": 1.332, "optical_mass_in_electron_masses": 0.469, "unscreened_plasma_energy_eV": 1.86}, "undoped_with_rigid_bands": {"fermi_level_above_the_conduction_edge_eV": 1.216, "absorption_edge's_rise_eV": 1.35, "optical_mass_in_electron_masses": 0.47, "optical_mass_by_axis": {"across c": 0.477, "along c": 0.457}, "unscreened_plasma_energy_eV": 1.86, "states_at_the_fermi_level_per_eV_cm3": 2e+21}, "rigid_bands'_change_with_spin_orbit_coupling": {"fermi_level's_depth_eV": 0.001, "optical_mass_percent": 0}}, "band_at_the_fermi_surface": {"slope_over_the_undoped_band's": 1.0, "with_only_the_seven_nearest_put_down_to_the_array": 1.0, "with_the_array's_own_slowing": 0.99, "weight_kept_percent": 98, "on_the_dopant_percent": 0.6, "mostly_in_its_shell": "s", "on_the_replaced_atom_when_undoped_percent": 0.6}, "scattering_potential_for_electrons_eV_ang3": 77.0}, "TASK, a meta-GGA made for band gaps": {"k_mesh": "3×3×3, through Γ", "spin": "It was run without spin.", "outcome": "Each dopant gives 2 free electrons to the host's conduction band, or 1.2×10²¹ cm⁻³.", "undoped_gap_eV": 2.066, "gap_change_eV": -0.07, "conduction_edge": {"shift_eV": -0.076, "weight_kept_percent": 99, "on_the_dopant_percent": 0.8}, "valence_edge": {"shift_eV": -0.006, "weight_kept_percent": 92, "on_the_dopant_percent": 0.0, "split_between": [{"shift_eV": -0.304, "weight_percent": 17}, {"shift_eV": 0.061, "weight_percent": 75}]}, "free_electrons": {"with_the_dopant": {"fermi_level_above_the_conduction_edge_eV": 1.142, "fermi_level_above_the_valence_edge_eV": 3.139, "absorption_edge's_rise_eV": 1.21, "optical_mass_in_electron_masses": 0.461, "unscreened_plasma_energy_eV": 1.87}, "undoped_in_a_uniform_background": {"gap_change_eV": -0.061, "fermi_level_above_the_conduction_edge_eV": 1.149, "absorption_edge's_rise_eV": 1.226, "optical_mass_in_electron_masses": 0.458, "unscreened_plasma_energy_eV": 1.88}, "undoped_with_rigid_bands": {"fermi_level_above_the_conduction_edge_eV": 1.139, "absorption_edge's_rise_eV": 1.277, "optical_mass_in_electron_masses": 0.46, "optical_mass_by_axis": {"across c": 0.467, "along c": 0.446}, "unscreened_plasma_energy_eV": 1.88, "states_at_the_fermi_level_per_eV_cm3": 2e+21}}, "band_at_the_fermi_surface": {"slope_over_the_undoped_band's": 1.0, "with_only_the_seven_nearest_put_down_to_the_array": 1.0, "with_the_array's_own_slowing": 0.99, "weight_kept_percent": 98, "on_the_dopant_percent": 0.6, "mostly_in_its_shell": "s", "on_the_replaced_atom_when_undoped_percent": 0.6}, "scattering_potential_for_electrons_eV_ang3": 110.0, "dopant's_own_levels": [{"shell": "d", "lies": "in the conduction band", "mean_eV": 5.35, "range_eV": [5.21, 5.48], "filled_percent": 0, "on_the_dopant_percent": 54}], "energies_looked_at_eV": [-1.1, 5.5]}, "LAK, a meta-GGA made for gaps and bonding": {"k_mesh": "3×3×3, through Γ", "spin": "It was run without spin.", "outcome": "Each dopant gives 2 free electrons to the host's conduction band, or 1.2×10²¹ cm⁻³.", "undoped_gap_eV": 1.463, "gap_change_eV": -0.02, "conduction_edge": {"shift_eV": -0.03, "weight_kept_percent": 99, "on_the_dopant_percent": 0.9}, "valence_edge": {"shift_eV": -0.01, "weight_kept_percent": 92, "on_the_dopant_percent": 0.0, "split_between": [{"shift_eV": -0.299, "weight_percent": 17}, {"shift_eV": 0.057, "weight_percent": 74}]}, "free_electrons": {"with_the_dopant": {"fermi_level_above_the_conduction_edge_eV": 1.175, "fermi_level_above_the_valence_edge_eV": 2.619, "absorption_edge's_rise_eV": 1.289, "optical_mass_in_electron_masses": 0.472, "unscreened_plasma_energy_eV": 1.85}, "undoped_in_a_uniform_background": {"gap_change_eV": -0.009, "fermi_level_above_the_conduction_edge_eV": 1.185, "absorption_edge's_rise_eV": 1.309, "optical_mass_in_electron_masses": 0.469, "unscreened_plasma_energy_eV": 1.86}, "undoped_with_rigid_bands": {"fermi_level_above_the_conduction_edge_eV": 1.181, "absorption_edge's_rise_eV": 1.315, "optical_mass_in_electron_masses": 0.469, "optical_mass_by_axis": {"across c": 0.475, "along c": 0.458}, "unscreened_plasma_energy_eV": 1.86, "states_at_the_fermi_level_per_eV_cm3": 2e+21}}, "band_at_the_fermi_surface": {"slope_over_the_undoped_band's": 0.99, "with_only_the_seven_nearest_put_down_to_the_array": 0.99, "with_the_array's_own_slowing": 0.99, "weight_kept_percent": 98, "on_the_dopant_percent": 0.6, "mostly_in_its_shell": "s", "on_the_replaced_atom_when_undoped_percent": 0.6}, "scattering_potential_for_electrons_eV_ang3": 90.0, "dopant's_own_levels": [{"shell": "d", "lies": "in the conduction band", "mean_eV": 4.92, "range_eV": [4.81, 5.02], "filled_percent": 0, "on_the_dopant_percent": 62}], "energies_looked_at_eV": [-1.1, 4.9]}, "no_result": {"HSE06": "It wasn't run in this cell."}, "agreement": "The methods agree on the number of free carriers. At the undoped lattice the gap narrows in r²SCAN, TASK and LAK. Against the rigid bands', the optical mass changes by no more than 8% in r²SCAN, TASK and LAK."}, "run_times": ["PBEsol relaxation of a doped cell in VASP, 6 runs (72 atoms): 341 to 937 s each on 16 vCPUs (AMD EPYC, Intel Xeon).", "r²SCAN relaxation of a doped cell in VASP, 9 runs (32 to 144 atoms): 1,377 to 6,621 s each on 32 vCPUs (AMD EPYC).", "PBEsol relaxation of a doped cell in VASP, 6 runs (32 atoms): 132 to 342 s each on 8 vCPUs (AMD EPYC).", "r²SCAN relaxation of a doped cell in VASP, 3 runs (32 atoms): 934 to 2,148 s each on 16 vCPUs (AMD EPYC, Intel Xeon).", "r²SCAN bands of the doped cell in VASP (144 atoms): 3,011 s on 32 vCPUs (AMD EPYC).", "r²SCAN bands of the undoped cell in VASP (144 atoms): 1,624 s on 32 vCPUs (AMD EPYC).", "r²SCAN bands of the undoped cell with carriers in a uniform background in VASP (144 atoms): 2,661 s on 32 vCPUs (AMD EPYC).", "TASK bands of the doped cell in VASP (144 atoms): 3,811 s on 32 vCPUs (AMD EPYC).", "TASK bands of the undoped cell in VASP (144 atoms): 3,917 s on 32 vCPUs (AMD EPYC).", "TASK bands of the undoped cell with carriers in a uniform background in VASP (144 atoms): 2,186 s on 32 vCPUs (Intel Xeon).", "LAK bands of the doped cell in VASP (144 atoms): 3,240 s on 32 vCPUs (AMD EPYC).", "LAK bands of the undoped cell in VASP (144 atoms): 1,735 s on 32 vCPUs (AMD EPYC).", "LAK bands of the undoped cell with carriers in a uniform background in VASP (144 atoms): 2,028 s on 32 vCPUs (AMD EPYC).", "r²SCAN stress of the doped cell in VASP (144 atoms): 3,052 s on 32 vCPUs (AMD EPYC).", "r²SCAN stress of the undoped cell in VASP (144 atoms): 1,878 s on 32 vCPUs (Intel Xeon)."]}